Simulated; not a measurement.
{"formula": "CaCd2IrO6", "space_group": "P2_1/c", "property": "magnetic ground state among collinear orders", "method": {"name": "r²SCAN", "program": "dft", "known_error": "On insulators without a U in our tests, it told rightly whether a magnet has a net moment or is an antiferromagnet in 124 of 135, missed measured ordered moments by 0.4 μB on average, and gave an order to 9 of 22 that really have none. Its competing phases and elements may have used any of our builds. Put on one zero, their energies agreed within 0.13 meV per atom in nine of ten, but about one magnetic run in fifty ended in another state."}, "notes": ["The moments are spins alone, and a site's is that within a sphere whose radius is about 0.4 of its atom's shortest bond. That holds only a third to three quarters of a 4d or 5d ion's spin.", "A label such as O1 counts that element's sites, in the structure's order.", "The values with spin–orbit coupling rest on a further run, with no atom moved and the spins started along c. All the others leave it out.", "With spin–orbit coupling a gap in r²SCAN is usually too narrow, so it needn't be nearer the real one than the gap without.", "The magnetic orders were compared without spin–orbit coupling, which is strong on Ir, and can change which is lowest."], "caution": "Some of these results are doubtful; see the notes after them.", "structure": {"cell": {"a": 5.536, "b": 5.671, "c": 9.713, "beta": 124.35}, "sites": [["Ca", "2a", 0, 0, 0], ["Cd", "4e", 0.2481, 0.0452, 0.743], ["Ir", "2d", 0.5, 0, 0.5], ["O", "4e", 0.1606, 0.075, 0.2759], ["O", "4e", 0.2591, 0.6672, 0.0488], ["O", "4e", 0.4202, 0.2182, 0.0784]], "relaxed_in": "r²SCAN", "starting_structure": "a calculated one from the Alexandria database"}, "values": {"magnetic_order": "antiferromagnetic", "kind_of_order_is_decided_in_this_method": true, "net_moment_μB_per_formula_unit": 0.0, "site_moments_μB": {"Ir": [1.08, -1.08], "O1": [0.1, -0.1], "O2": [0.17, -0.17], "O3": [0.16, -0.16]}, "with_spin_orbit": {"sizes_of_spin_moments_μB": {"Ir": 1.01, "O": 0.13}}, "without_it_on_the_same_k_points": {"sizes_of_spin_moments_μB": {"Ir": 1.08, "O": 0.14}}, "list_of_orders": [{"order": "the ground state's order (spins opposed in all of the Ir–Ir pairs at 5.54 Å, all at 5.63 Å, none at 5.65 Å and none at 5.68 Å)", "energy_meV_per_magnetic_atom": -71}, {"order": "spins opposed in all of the Ir–Ir pairs at 5.54 Å, half at 5.63 Å, half at 5.65 Å and all at 5.68 Å", "energy_meV_per_magnetic_atom": -69}, {"order": "spins opposed in all of the Ir–Ir pairs at 5.54 Å, half at 5.63 Å, half at 5.65 Å and none at 5.68 Å", "energy_meV_per_magnetic_atom": -63}, {"order": "spins opposed in none of the Ir–Ir pairs at 5.54 Å, all at 5.63 Å, all at 5.65 Å and none at 5.68 Å", "energy_meV_per_magnetic_atom": -62}, {"order": "parallel spins", "energy_meV_per_magnetic_atom": 0}]}, "ground_state": {"method": "r²SCAN", "program": "dft", "energy_above_hull_meV_per_atom": 17}, "notes_on_the_results": {"notes": ["By their coarse meshes of k-points, the list's energies can be several meV off.", "Spins are opposed in all of the Ir–Ir pairs at 5.54 Å and in all at 5.62 Å. The spins form alternating (1 0 −2) layers, 4.5 Å apart.", "This is the lowest state found from nine collinear starts. The list's distances and energies, per Ir, are from rougher runs with fewer k-points, on the structure relaxed from parallel spins. With the two compared states relaxed and with the full k-points, this state lies 72 meV per Ir below parallel spins. The list leaves out further states, from −52 up. In the list, the state at 0 is a metal.", "The ground state's band edges weren't searched for again with spin–orbit coupling, so its gap with that may be too wide.", "Without a U, the gap in r²SCAN of a compound with moments on an open d shell can be several times too narrow."]}}